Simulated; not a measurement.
{"property": "XPS core-level shifts at a defect", "host": "hexagonal La₂O₃", "formula": "La2O3", "space_group": "P-3m1", "defect": "N on a site of O next to Si on a site of La", "symbol": "N_O–Si_La(-2)", "charge": -2, "series": ["Core-level shifts of Si in hexagonal La₂O₃", "Core-level shifts of N in hexagonal La₂O₃", "Core-level shifts of the host's atoms around a guest on a site of O next to Si on a site of La in hexagonal La₂O₃"], "method": "Every value is calculated by DFT, and not measured, in the plane-wave PAW program VASP 6.6.1. The cell has 120 sites, on a lattice from r²SCAN in our DFT code, with one mean-value k-point, a cutoff of 410 eV and the PAW files La, N, O and Si_GW. The start is the lowest state of this charge in an earlier search of many sites, shapes and spins, in r²SCAN and HSE06. Its relaxation is in the meta-GGA r²SCAN, as a closed shell. That state's bonds, charges and core levels are used to choose at most three atoms, within 5.5 Å of the defect. On that structure, r²SCAN, the screened hybrid HSE06 and the GGA PBEsol give each one's binding energy as the difference of two total energies (ΔSCF), without and with a whole core hole. Its electron leaves the cell, the valence electrons relax, and the atoms and the other core electrons are held. The hole has no spin, and there is no spin–orbit coupling. Such an energy holds a constant of the PAW file, so only its shift is given, from a reference in the same supercell. Our own code aligns each cell with the perfect one by its far atoms' core levels, and takes out the potential of a charged defect's images, as Kumagai and Oba's point charges (Phys. Rev. B 89, 195205) in the crystal's calculated static permittivity. Bader charges are from critic2, with the smooth valence density summed in the whole density's basins, so they can differ from all-electron ones. The warm-ups start from neutral atoms' density, which in a charged cell draws a harmless warning from VASP's mixer (BRMIX).", "definitions": "A positive shift is to a higher binding energy. It's that between two peaks of one sample, with one Fermi level, in the limit of few defects. A defect that moves the Fermi level also moves all the peaks together, which isn't counted. A charged defect's own potential is counted, with no screening by free carriers or by a nearby defect of the other sign. The initial-state part is from the Kohn–Sham core level in the ground state, and the screening part is the rest, which is negative where the electrons screen the hole better than at the reference. The final state is the one that an SCF with a closed shell reached, and there are no satellites, widths or intensities. Few atoms lie beside a dilute defect, so a shift doesn't show that its peak could be seen. A small v is a vacancy.", "lab_check": "This method missed its lab check, whose mark was a mean miss of 25%. On 36 shifts of a host's atom with one or two known bonds changed, r²SCAN's mean miss was 0.63 eV, or 56% of the measured shifts' mean size (59% in HSE06 and 52% in PBEsol). Of the 34 that were measured at 0.3 eV or more, it gave 33 the right sign and 1 almost no shift, but it gave the smaller shift of Si–H in silicon the wrong sign. All are lines of O, C, Si, Ge or As, so no metal's line was checked, and none was measured at a lone defect in a bulk crystal. They are of the same bond at a surface, at an interface or in a film, where its strain, screening and charge differ. Our shift was too large in 13 of the 14 where our defect was charged (mostly O–H), and too small in 15 of the 22 where it was neutral. On 6 shifts between two forms of a guest, mostly in heavily doped or implanted samples, r²SCAN's mean miss was 2.55 eV (89%), with every sign right. Most of that miss is from two shifts in SiO₂ between forms of opposite charge, which it made about 2.5 times too large.", "known_error": "In our tests in r²SCAN, a cell about twice as large moved 35 shifts at 16 charged defects by a mean 0.02 eV (1.5% of their mean size) and at most 0.08, and 12 shifts at 6 neutral ones by a mean 0.04 eV (6%) and at most 0.15, at a deep defect in silicon. A cutoff of 600 eV with harder PAW files for the light elements moved 20 shifts by a mean 0.01 eV (0.7%). Like atoms' core levels in the perfect cells differ by up to 0.04 eV, and mostly by under 0.01, so a shift of under 0.1 eV means little. Searching 61 defects again, with three times the random moves, found a lower state at 7 of their 183 stable charges (4%).", "notes": ["In our tests on a few gas molecules, the frozen core of this PAW file for Si made Si 2p shifts about 10% larger than all-electron ΔSCF's in PySCF with bonds to F or Cl, and about 20% with bonds to O."], "lines": [{"line": "Si 2p", "atom": "Si1", "which": "the defect's own Si", "neighbours_in_r²SCAN": "2 O at 1.76 Å, 1 N at 1.81 Å and 4 La at 3.20 to 3.25 Å", "Bader_charge_in_r²SCAN_e": 1.78, "against": "the line of Si_La(+1) in the same crystal", "shift_eV": {"r²SCAN": -2.45, "HSE06": -2.45, "PBEsol": -2.12}, "agreement_between_methods": "The three methods agree on the sign. They span 0.33 eV, or 14% of their mean size.", "parts_in_r²SCAN_eV": {"initial_state": -1.59, "screening": -0.86}, "alignment_and_images_included_in_r²SCAN_eV": -0.29, "reference_sites_in_r²SCAN": [{"neighbours": "4 O at 1.65 to 1.68 Å", "Bader_charge_e": 3.15}]}, {"line": "N 1s", "atom": "N2", "which": "the defect's own N", "neighbours_in_r²SCAN": "1 Si at 1.81 Å and 5 La at 2.55 to 2.90 Å", "Bader_charge_in_r²SCAN_e": -2.01, "against": "the line of N_O(-1) in the same crystal", "shift_eV": {"r²SCAN": 0.37, "HSE06": 0.41, "PBEsol": 0.36}, "agreement_between_methods": "The three methods agree on the sign. They span 0.05 eV, or 13% of their mean size.", "parts_in_r²SCAN_eV": {"initial_state": 0.24, "screening": 0.13}, "alignment_and_images_included_in_r²SCAN_eV": -0.22, "reference_sites_in_r²SCAN": [{"neighbours": "4 La at 2.33 to 2.39 Å and 3 O at 2.96 to 2.97 Å", "Bader_charge_e": -1.7}]}, {"line": "O 1s", "atom": "O4", "which": "the O whose bonds the defect changes most, or one of several such, which is on or near a site of its own, 1.8 Å from the nearest part of the defect", "neighbours_in_r²SCAN": "1 Si at 1.76 Å and 3 La at 2.51 to 2.71 Å", "Bader_charge_in_r²SCAN_e": -1.54, "against": "the line of O on the same kind of site in the perfect crystal", "shift_eV": {"r²SCAN": 0.29, "HSE06": 0.25, "PBEsol": 0.25}, "shift_from_the_mean_line_of_all_its_sites_eV": {"r²SCAN": 0.43, "HSE06": 0.38, "PBEsol": 0.38}, "agreement_between_methods": "The three methods agree on the sign. They span 0.04 eV, or 15% of their mean size.", "parts_in_r²SCAN_eV": {"initial_state": 0.2, "screening": 0.09}, "alignment_and_images_included_in_r²SCAN_eV": -0.32, "reference_sites_in_r²SCAN": [{"share": 0.33, "neighbours": "6 La at 2.73 Å", "Bader_charge_e": -1.44, "shift_from_the_mean_eV": -0.26}, {"is_this_atom's": true, "share": 0.67, "neighbours": "4 La at 2.37 to 2.45 Å", "Bader_charge_e": -1.36, "shift_from_the_mean_eV": 0.13}]}], "structure_in_r²SCAN": {"shape": "One Si lies between the sites, with 2 O at 1.76 Å, 1 N at 1.81 Å and 4 La at 3.20 to 3.25 Å. One N lies on a 6-fold site of O, with 1 Si at 1.81 Å, 5 La at 2.55 to 2.90 Å and 5 O at 2.79 to 3.18 Å. A 7-fold site of La is empty, 1.01 Å from the Si and 2.81 Å from the N. Those two atoms are 1.81 Å apart. Of the host's other atoms, these have drawn together: O–La from 3.68 to 2.62 Å. The site of O that holds N is of kind 1 of 2, which has 6 La at 2.73 Å in the perfect crystal.", "largest_force_eV_per_Å": 0.03, "nearest_and_most_shifted_atoms": {"columns": "atom, x, y and z (Å from the defect's middle), Bader charge (e), and initial-state shift (eV; La 3d, N 1s, O 1s and Si 2p) from its own site in the perfect crystal, or for one of the defect's own atoms from its reference", "rows": ["Si1 0.173 0.105 -0.189 +1.78 -1.59", "N2 -1.154 -0.669 0.772 -2.01 +0.24", "O3 0.730 -1.215 -1.212 -1.54 +0.16", "O4 -0.695 1.259 -1.198 -1.54 +0.20", "La5 -2.995 0.478 -0.578 +2.04 -0.45", "La6 -1.062 -2.849 -0.590 +2.05 -0.42", "O7 3.112 1.809 -1.353 -1.33 -0.58", "La8 -2.901 -1.703 2.407 +2.05 -0.38", "La9 1.027 -1.611 2.372 +2.04 -0.20", "La10 -0.932 1.720 2.401 +2.04 -0.18", "O11 -3.064 -1.781 -1.319 -1.36 -0.25", "O12 3.306 -0.815 0.992 -1.41 -0.51", "O13 0.949 3.310 0.981 -1.40 -0.51", "O14 -2.915 0.583 3.107 -1.37 -0.19", "O15 -0.923 -2.846 3.080 -1.37 -0.22", "O16 1.028 0.596 -3.997 -1.36 -0.47", "La17 4.940 -1.724 2.447 +2.07 -0.55"]}, "references": {"N_O(-1)": "One N lies on a 4-fold site of O, with 4 La at 2.33 to 2.39 Å and 3 O at 2.96 to 2.97 Å. The site of O that holds N is of kind 2 of 2, which has 4 La at 2.37 to 2.45 Å in the perfect crystal.", "Si_La(+1)": "One Si lies 0.91 Å from a 7-fold site of La, with 4 O at 1.65 to 1.68 Å."}, "primitive_cell_Å": ["3.9352 0.0000 0.0000", "-1.9676 3.4080 0.0000", "0.0000 0.0000 6.1270"], "supercell_matrix": [[2, 4, 0], [2, -2, 0], [-1, -2, -2]], "nearest_image_Å": 13.6}, "run_times": ["r²SCAN relaxation in VASP, with core levels and a triplet's single point, 3 runs (120 atoms): 2,745 to 3,384 s each on 16 vCPUs (AMD EPYC, Intel Xeon).", "r²SCAN relaxation of the perfect cell in VASP, with core levels (120 atoms): 1,021 s on 16 vCPUs (AMD EPYC).", "r²SCAN single point in VASP, and its Bader charges in critic2, 4 runs (120 atoms): 353 to 1,229 s each on 16 vCPUs (AMD EPYC).", "r²SCAN single points without a core hole and with each, in VASP, from a semilocal warm-up, 4 runs (120 atoms): 1,873 to 2,570 s each on 16 vCPUs (AMD EPYC).", "HSE06 single point without a core hole, in VASP, from a semilocal warm-up, 4 runs (120 atoms): 1,325 to 2,305 s each on 16 vCPUs (AMD EPYC, Intel Xeon).", "HSE06 single point with a core hole, in VASP, from a semilocal warm-up, 7 runs (120 atoms): 1,027 to 2,114 s each on 16 vCPUs (AMD EPYC, Intel Xeon).", "PBEsol single points without a core hole and with each, in VASP, from a semilocal warm-up, 4 runs (120 atoms): 423 to 1,007 s each on 16 vCPUs (AMD EPYC).", "PBEsol single point without a core hole, in VASP, from a semilocal warm-up (120 atoms): 292 s on 16 vCPUs (AMD EPYC)."]}